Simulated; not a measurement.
{"formula": "Ge4SiS6", "space_group": "Cc", "property": "band gap", "method": {"name": "HSE06, without phonons or spin–orbit coupling, but for the values that name the coupling", "program": "dft", "known_error": "In our tests on 150 semiconductors to which it gave 1 to 4 eV, HSE06 missed the measured gap by 0.3 eV on average, and was up to about 1 eV too narrow in ionic ones."}, "notes": ["HSE06's band edges were sought on its k-mesh, at points where the ground state's bands lie at or near their edges, and where its own levels pointed to a narrower gap. So a place that symmetry doesn't fix is usually taken from those bands, and is only rough.", "Coordinates of k are in the reciprocal axes of the conventional cell."], "structure": {"cell": {"a": 13.762, "b": 6.585, "c": 12.298, "beta": 110.94}, "sites": [["Ge", "4a", 0, 0.0534, 0], ["Ge", "4a", 0.0424, 0.3742, 0.2851], ["Ge", "4a", 0.2261, 0.2797, 0.7194], ["Ge", "4a", 0.3701, 0.0943, 0.0613], ["Si", "4a", 0.3175, 0.2331, 0.2897], ["S", "4a", 0.0644, 0.2469, 0.4642], ["S", "4a", 0.2306, 0.2474, 0.11], ["S", "4a", 0.2505, 0.0004, 0.8622], ["S", "4a", 0.3068, 0.4968, 0.3863], ["S", "4a", 0.3717, 0.2288, 0.6609], ["S", "4a", 0.4812, 0.2301, 0.3225]], "relaxed_in": "r²SCAN+rVV10", "starting_structure": "a calculated one from the Alexandria database"}, "values": {"band_gap_eV": 2.18, "gap_type": "indirect", "valence_top_at": "near k = (0.56, 0, 0.28)", "conduction_bottom_at": "near k = (0.47, 0, −0.18)", "least_direct_gap_eV": 2.32, "least_direct_gap_at": "near k = (0.5, 0, −0.17)", "band_gap_with_spin_orbit_eV": 2.16}, "ground_state": {"method": "r²SCAN+rVV10", "program": "dft", "energy_above_hull_meV_per_atom": 123, "band_gap_eV": 1.72, "magnetic_order": "none"}, "notes_on_the_results": {"notes": ["At their nearest, the two edges' k-points lie 0.27 Å⁻¹ apart.", "The gap with spin–orbit coupling is HSE06's, less the 0.02 eV that the coupling takes from the gap in r²SCAN on this structure."]}, "run_times": {"this_property": ["HSE06 single point with band energies (22 atoms, 24 k-points, bands at 6 k-points): 35 s on 32 vCPUs (AMD EPYC).", "r²SCAN single point, 2 runs (22 atoms): 8 s (24 k-points) and 10 s (81 k-points) on 16 vCPUs.", "r²SCAN single point with band energies (22 atoms, 24 k-points, bands at 65 k-points): 28 s on 16 vCPUs (AMD EPYC).", "r²SCAN single point with band energies, 2 runs (22 atoms, 24 k-points): 15 s (bands at 10 k-points) and 2.0 min (bands at 30 k-points) on 4 vCPUs.", "r²SCAN+SOC single point with band energies (22 atoms, 24 k-points, with a search for the band edges over many further k-points): 1.8 min on 16 vCPUs (AMD EPYC).", "Together these used 68 vCPU-minutes.", "Of these, the runs added for a study of the band edges with spin–orbit coupling (methods run: r²SCAN, r²SCAN+SOC) used 50 vCPU-minutes.", "A calculation may also rest on runs that weren't added for it."]}}